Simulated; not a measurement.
{"formula": "NiPS3", "space_group": "C2/m", "property": "electronic permittivity and Born charges", "method": {"name": "HSE06 perturbation theory, with the ions held, on the structure from r²SCAN+rVV10, in its magnetic order", "program": "dft", "known_error": "In our tests of HSE06 on 15 magnetic insulators, beside four in which it gave no value or didn't finish, the electronic permittivity was typically 6% from the measured one, and no crystal's mean error was much over 10%, except in two compounds of Eu, whose values were 20 and 51% too high, but no tested crystal was made of layers or chains."}, "notes": ["The indices and the reflectance, at normal incidence, hold well below the gap and above the vibrations, and the polarisability is by Clausius and Mossotti's relation. A single permittivity is a mean over directions, and the single index and the reflectance follow from the mean electronic permittivity. The principal indices are listed lowest first, and the birefringence is their spread.", "Tensors have x along a and y in the plane of a and b, and a Born tensor is that of the atom at its site's listed position, with a row for each direction of the field. An element's sites are numbered in the structure's order.", "The structure's stability wasn't tested in HSE06.", "The remaining notes are on the crystal's structure and ground state.", "Without a U, the gap in r²SCAN+rVV10 of a compound with moments on an open d shell can be several times too narrow.", "r²SCAN+rVV10 can choose the wrong magnetic order, or give one to a crystal that really has none."], "values": {"electronic_permittivity": 6.41, "refractive_index": 2.53, "principal_refractive_indices": [2.078, 2.728, 2.733], "birefringence": 0.655, "reflectance_below_the_gap": 0.188, "electronic_polarisability_Å3_per_formula_unit": 14.2, "electronic_permittivity_tensor": [[7.47, 0, -0.03], [0, 7.44, 0], [-0.03, 0, 4.32]], "born_charges_e": [{"site": "Ni", "mean": 1.47, "tensor": [[1.77, 0, -0.01], [0, 1.8, 0], [0.01, 0, 0.83]]}, {"site": "P", "mean": 2.16, "tensor": [[2.87, 0, -0.03], [0, 2.89, 0], [-0.05, 0, 0.73]]}, {"site": "S1", "mean": -1.23, "tensor": [[-1.87, 0, -0.29], [0, -1.22, 0], [-0.04, 0, -0.61]]}, {"site": "S2", "mean": -1.2, "tensor": [[-1.38, 0.32, 0.16], [0.3, -1.73, -0.29], [0.04, -0.06, -0.48]]}]}, "structure": {"cell": {"a": 5.806, "b": 10.053, "c": 6.628, "beta": 106.88}, "sites": [["Ni", "4g", 0, 0.1666, 0], ["P", "4i", 0.4424, 0, 0.8295], ["S", "4i", 0.2384, 0, 0.241], ["S", "8j", 0.2516, 0.3287, 0.2403]], "relaxed_in": "r²SCAN+rVV10", "starting_structure": "a calculated one from the Materials Project"}, "ground_state": {"method": "r²SCAN+rVV10", "program": "dft", "energy_above_hull_meV_per_atom": 0, "magnetic_order": "antiferromagnetic"}, "notes_on_the_results": {"notes": ["Light that passes straight through the layers has indices of 2.728 and 2.733, which differ by 0.005."]}, "run_times": {"this_property": ["HSE06 single point (20 atoms, 12 k-points, spin-polarised): 22 s on 16 vCPUs (AMD EPYC).", "HSE06 DFPT permittivity and Born charges with their ground state, 2 runs (20 atoms, spin-polarised): 30 min (12 k-points) and 52 min (48 k-points) on 32 vCPUs (AMD EPYC).", "PBEsol+U single point (20 atoms, 24 k-points, spin-polarised): 15 s on 4 vCPUs (AMD EPYC).", "PBEsol+U single point (20 atoms, 96 k-points, spin-polarised): 16 s on 16 vCPUs (AMD EPYC).", "PBEsol+U single point with band energies, 3 runs (20 atoms, 96 k-points, spin-polarised): from 18 s (bands at 45 k-points) to 27 s (bands at 78 k-points) on 16 vCPUs (AMD EPYC), summing to 65 s.", "PBEsol+U DFPT permittivity and Born charges with their ground state (20 atoms, 12 k-points, spin-polarised): 1.7 min on 16 vCPUs (AMD EPYC).", "PBEsol+U DFPT permittivity and Born charges with their ground state (20 atoms, 48 k-points, 480-point k-mesh for the field's response in a reduced basis, spin-polarised): 5.3 min on 32 vCPUs (AMD EPYC).", "Together these used 47 vCPU-hours."]}}